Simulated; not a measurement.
{"step": "CHNH* → CH* + NH*", "face": "Mo(110)", "about": "Part of a network of reactions for the thermal atomic layer deposition of Mo on itself. The slab was cut from the crystal at rev-vdW-DF2's lattice (a = 3.149 Å), and is 6.7 Å thick, with its lowest 50% of atoms held. In rev-vdW-DF2's tests of this slab with Cl, CO and an adatom, a finer k-mesh than the energies' moved an energy of adsorption by up to 0.03 eV (1.5%), a wider cell (where the site was the same) by 0.02 eV (0.8%), and more held layers by 0.02 eV (0.9%), where the percentages are of those energies' mean size. ", "method": "Plane-wave PAW DFT in our DFT code. rev-vdW-DF2 made the structures and vibrations, from starts that learned potentials proposed, and r²SCAN+rVV10, optB88-vdW and RPBE are single points on those structures. optB88-vdW is close kin to rev-vdW-DF2, so their agreement shows little, and RPBE has no dispersion, so it binds large fragments too weakly. A star marks what is adsorbed. Each fragment is alone in its cell on a clean face, where a film that grows is crowded and rough. Energies are electronic, with no zero-point energy unless they say so. The slab is Mo64, with its lowest 32 atoms held, in a cell of 1.12 nm² by 22.5 Å, with a dipole correction. Its k-mesh is 2×2 shifted for structures and 3×3 for energies, which are extrapolated from a Gaussian smearing of 0.2 eV. Each energy had a search for lower electronic states. rev-vdW-DF2's also tested for a magnet, and the other methods have spin only where it found one. Wavenumbers are with the slab held still, so by the reduced mass the stretch of a bond to one of its atoms is too low, by up to about half where that atom is much the lighter. Reactants and products are each at their lowest found, and apart, from runs that aren't among those timed here. Atoms count as bonded within 1.22 times the sum of their covalent radii plus 0.1 Å, and hollows of different stacking aren't told apart.", "search": "The learned potential PET-MAD began 18 scans and 40 guesses with the bonds half made, and refined the lowest, which it also tried at 24 other places. Another learned potential climbed from 32 copies of the lowest tops. DFT tried 3 of the lowest paths, and a lower one may exist. Moves between sites and conformers are taken to be faster than the step. One calculator jumped between all these structures, which is the likely cause of any warning on its trajectory's energy.", "known_errors": ["Against 15 barriers of small molecules on Ru, Rh, Ir and NiAl, derived from measurements (three are those of functionals that match molecular beams, one of them RPBE), the mean absolute error was 0.41 eV (46% of the mean size) in rev-vdW-DF2, 0.50 (55%) in r²SCAN+rVV10, 0.35 (39%) in optB88-vdW and 0.16 (18%) in RPBE. On average rev-vdW-DF2 put the 7 from the gas 0.56 eV (77%) too low, the 5 splittings on the surface 0.29 eV (31%) too low and the 3 recombinations 0.28 eV (22%) too high. In rev-vdW-DF2, 29 differences between them of over 0.2 eV (0.87 on average) were 58% off, and 86% had the right sign. So rev-vdW-DF2 missed our pass mark (0.2 eV and 25%, with differences under 50% off and 85% right in sign). RPBE met it. Trends between faces are barely tested. No measured case had a halogen, a precursor or a large ligand, or was on Mo or a silicide.", "A random 162 steps were searched again on PET-MAD alone, about three times as hard and from another seed. In rev-vdW-DF2 its top was over 0.1 eV lower (about 14% of a typical barrier) in 24, and that much higher in 11. Only 10 of the lower ones were converged saddles that lead to the products, and those were at most 0.5 eV lower.", "As a test of the program alone, VASP made r²SCAN+rVV10 single points on the same structures for 1099 steps of smaller fragments without spin. Its barriers differed from our DFT code's by a mean 0.004 eV (0.6% of their mean size), and by at most 0.03."], "outcome": "The top is a saddle that was converged on DFT's forces, with a negative curvature along its mode. DFT relaxations from its two sides gave the structures before and after it. Those could stop at 0.05 eV/Å, so either may be a shelf and no true minimum.", "top_above_the_reactants_eV": {"rev-vdW-DF2": 0.68, "r²SCAN+rVV10": 0.73, "optB88-vdW": 0.64, "RPBE": 0.69, "range": "0.09 eV, 13% of their mean size (0.09 eV without RPBE)"}, "reaction_energy_eV": {"rev-vdW-DF2": -1.1, "r²SCAN+rVV10": -1.21, "optB88-vdW": -1.14, "RPBE": -1.11, "range": "0.11 eV, 10% of their mean size (0.11 eV without RPBE)", "signs": "agree"}, "rates": {"about": "By transition-state theory, at kT/h over the highest in free energy of the top and the two sides, with no tunnelling, diffusion or count of equivalent paths. Where two fragments meet, a constant is per site, and is to be multiplied by both coverages. The adsorbate's atoms vibrate harmonically on a rigid slab, with imaginary modes and those under 50 cm⁻¹ raised to that, which understates the entropy of what is loosely bound.", "°C": [200, 300, 400], "forward": {"rev-vdW-DF2_zero_point_change_to_the_top_eV": -0.08, "rev-vdW-DF2_prefactor_over_the_top_at_300_°C_per_s": "7.4e+12", "log10_rate_constant_per_s": {"rev-vdW-DF2": [6.4, 7.5, 8.4], "r²SCAN+rVV10": [5.8, 7.1, 8.0], "optB88-vdW": [6.8, 7.9, 8.7], "RPBE": [6.3, 7.5, 8.3], "range": [1.0, 0.8, 0.7], "range_without_RPBE": [1.0, 0.8, 0.7]}}, "backward": {"rev-vdW-DF2_zero_point_change_to_the_top_eV": 0.01, "rev-vdW-DF2_prefactor_over_the_top_at_300_°C_per_s": "5.8e+12", "log10_rate_constant_per_s": {"rev-vdW-DF2": [-6.4, -3.0, -0.7], "r²SCAN+rVV10": [-8.0, -4.4, -1.8], "optB88-vdW": [-6.3, -3.0, -0.6], "RPBE": [-6.6, -3.2, -0.8], "range": [1.7, 1.4, 1.2], "range_without_RPBE": [1.7, 1.4, 1.2]}}}, "in_rev-vdW-DF2": {"apart": {"CHNH*": "C to 3 Mo; N to 3 Mo", "CH*": "C to 4 Mo", "NH*": "N to 3 Mo"}, "along_the_path": {"before": {"eV_against_the_top_on_the_structures_mesh": -0.73, "parting_C1–N3_Å": 1.41, "bonded": "C to 3 Mo; N to 3 Mo"}, "top": {"eV_against_the_top_on_the_structures_mesh": 0.0, "parting_C1–N3_Å": 1.93, "bonded": "C to 2 Mo; N to 3 Mo"}, "after": {"eV_against_the_top_on_the_structures_mesh": -1.74, "parting_C1–N3_Å": 3.33, "bonded": "C to 4 Mo; N to 3 Mo"}}, "at_the_top": {"bonds_to_the_slab_Å": {"C1–Mo(s)": [2.06, 2.06], "N3–Mo(s)": [2.09, 2.1, 2.28]}, "own_bonds_Å": {"C1–H2": 1.1, "N3–H4": 1.02}, "bader_charge_e": -1.35, "bader_charges_e": {"C1": -0.63, "H2": 0.07, "N3": -1.17, "H4": 0.39}, "work_function_eV": {"clean": 4.84, "with_it": 4.48}, "d_band_centre_of_the_bonded_atoms_when_clean_eV": -0.21, "largest_move_of_a_slab_atom_Å": 0.13, "wavenumbers_cm-1": "444i 223 312 396 500 568 637 707 856 942 3006 3378", "structure_Å": "C1 0.00 0.00 1.52; H2 0.10 -0.03 2.62; N3 -1.87 0.46 1.43; H4 -2.01 0.60 2.44; Mo(s) 0.66 -1.27 0.03; Mo(s) -0.32 1.46 0.10; Mo(s) -2.07 -1.17 0.13; Mo(s) -3.08 1.46 0.04"}}, "run_times": ["a search for a fragment's poses with the learned potential PET-MAD (68 atoms): 68 s on 16 vCPUs (AMD EPYC).", "a search for a step's saddles with the learned potential PET-MAD (68 atoms): 192 s on 16 vCPUs (AMD EPYC).", "rev-vdW-DF2 search for a saddle and its ends in our DFT code, with the learned potential PET-MAD choosing the steps, 2 runs (68 atoms): 359 to 433 s each on 16 vCPUs (AMD EPYC).", "rev-vdW-DF2 relaxation of a slab in our DFT code (64 atoms): 29 s on 16 vCPUs (AMD EPYC).", "rev-vdW-DF2 single point on a slab in our DFT code, with a search for lower electronic states, 3 runs (64 to 68 atoms): 19 to 242 s each on 16 vCPUs (AMD EPYC).", "r²SCAN+rVV10 single point on a slab in our DFT code, with a search for lower electronic states, 2 runs (64 to 68 atoms): 123 to 131 s each on 16 vCPUs (AMD EPYC).", "optB88-vdW single point on a slab in our DFT code, with a search for lower electronic states, 2 runs (64 to 68 atoms): 37 to 60 s each on 16 vCPUs (AMD EPYC).", "RPBE single point on a slab in our DFT code, with a search for lower electronic states, 2 runs (64 to 68 atoms): 32 to 42 s each on 16 vCPUs (AMD EPYC).", "searches for saddles and their ends with a learned potential, and not DFT (68 atoms): 12 s on one shared H100.", "rev-vdW-DF2 force constants of an adsorbate by finite differences in our DFT code (68 atoms): 278 s on 16 vCPUs (AMD EPYC)."]}